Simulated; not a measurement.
{"formula": "RbLiCrO4", "space_group": "P31c", "property": "Pockels effect", "method": {"name": "r²SCAN perturbation theory for χ⁽²⁾, the Raman tensors, the Born charges and the vibrations at Γ, in a clamped cell at 0 K and at low optical frequency", "program": "The DFT code, with our own scripts for combining those by Veithen, Gonze and Ghosez's formula", "known_error": "In our tests on ten bulk crystals with gaps over 1.5 eV in r²SCAN, a main entry was typically 16% from the measured one and 0.6 to 1.3 times it, but three or four times off against films of AlN and GaN, and other entries were rougher."}, "notes": ["r is in Voigt's notation, with x along a and z along c. Symmetry gives the entries that aren't listed, and all change sign in the inverted crystal.", "Each largest value is over all polarisations of the light and directions of the field. The field's sense, which isn't given, is the one that makes r positive, and its parts' signs follow that.", "A field E changes the refractive index n by −n³rE/2.", "The remaining notes are on the crystal's structure and ground state.", "In a chromate or an alkali metal's vanadate, the gap in r²SCAN can be too wide, as four were by 15 to 23% in our tests."], "structure": {"cell": {"a": 5.365, "c": 9.187}, "sites": [["Rb", "2a", 0, 0, 0], ["Li", "2b", "1/3", "2/3", 0.1849], ["Cr", "2b", "1/3", "2/3", 0.7966], ["O", "2b", "1/3", "2/3", 0.9753], ["O", "6c", 0.0371, 0.3841, 0.7397]], "relaxed_in": "r²SCAN", "starting_structure": "a calculated one from the Materials Project"}, "values": {"largest_r_pm_per_V": 2.63, "largest_n3r_pm_per_V": 11.7, "largest_n3r_over_the_permittivity_along_the_field_pm_per_V": 2.05, "of_the_largest_r": {"light_polarised": "along c", "field": "along c", "electrons_part_pm_per_V": 1.48, "ions_part_pm_per_V": 1.15, "clamped_permittivity_along_the_field": 5.72, "vibrations_that_give_most": [{"frequency_cm-1": 98, "part_pm_per_V": 1.54, "kinetic_energy": "58% on Rb, 23% on O and 17% on Cr"}, {"frequency_cm-1": 929, "part_pm_per_V": -0.8, "kinetic_energy": "92% on O"}, {"frequency_cm-1": 392, "part_pm_per_V": 0.64, "kinetic_energy": "50% on O and 44% on Li"}]}, "r_pm_per_V": {"r33": -2.63, "r51": 0.83, "r11": -0.67, "r13": 0.58}, "electrons_parts_pm_per_V": {"r33": -1.48, "r51": 0.52, "r11": -0.61, "r13": 0.53}, "ions_parts_pm_per_V": {"r33": -1.15, "r51": 0.31, "r11": -0.06, "r13": 0.06}, "refractive_indices_for_light_polarised": {"across c": 1.637, "along c": 1.647}}, "ground_state": {"method": "r²SCAN", "program": "dft", "energy_above_hull_meV_per_atom": 0, "magnetic_order": "none"}, "notes_on_the_results": {"notes": ["The electrons' response keeps r²SCAN's own gap, which is about 3.3 eV on its k-mesh, though a mesh can miss the band edges. The cell is clamped, as above its acoustic resonances, so the part that a piezoelectric strain adds is left out.", "The product n³r is largest for about the same light and field as r.", "The ratio of n³r to the clamped permittivity along the field is largest for about the same light and field as r."]}, "run_times": {"this_property": ["r²SCAN DFPT Raman tensors and χ⁽²⁾ with their ground state (14 atoms, 18 k-points, 48-point k-mesh for the density and further k-points of its own for the field's response): 16 s on 16 vCPUs (AMD EPYC).", "r²SCAN DFPT Γ-point phonons, permittivity and Born charges with their ground state (14 atoms, 48 k-points, further k-points of its own for the field's response): 29 s on 16 vCPUs (AMD EPYC).", "Together these used 12 vCPU-minutes."]}}